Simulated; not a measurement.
{"formula": "Sr2CaN", "space_group": "Immm", "property": "optical response and colour of a metal", "method": {"name": "r²SCAN+rVV10", "program": "dft", "known_error": "In our tests on 21 metals, its reflectance near 633 nm missed the measured one by 4 percentage points in the median, but by 19 to 28 in copper, TiN and AuAl₂, and in an earlier test by 38 in VN."}, "notes": ["The spectrum is that of independent particles, without local fields or spin–orbit coupling. The free electrons' damping isn't calculated, but taken as 0.1 eV. The transitions between bands are smeared by 0.1 eV, and their lifetimes, which would smooth peaks and dips, are left out.", "A reflectance is a flat surface's at normal incidence, and the colour is that of its mirror reflection in daylight. They and ε are means over polarisations. The film is free-standing and has that mean ε, and the sunlight is AM1.5G. The sphere is far smaller than the wavelength, and a value for a range is a mean over photon energy. The dip is the lowest clear local minimum from 390 to 750 nm, and its place is only rough.", "These are the figures of the magnetic order that is given, and can change much with that order. The plasma energy and colour can be far off if the moments are false. Local fields would change ε most for light polarised perpendicular to its layers.", "The lowest plasmon is taken as the first energy at which ε₁ rises through zero with an ε₂ under 2, or under 5 if that zero is sharp. The strongest peak of energy loss can lie far higher. Over 8 eV ε₁ often grazes zero, so the plasmon can be many eV wide, and another zero could have counted. Its energy hasn't been tested against measurement."], "caution": "The crystal's structure or ground state is in some doubt; see the notes after the results.", "values": {"unscreened_plasma_energy_of_free_electrons_eV": 2.63, "least_unscreened_plasma_energy_over_polarisations_eV": 2.46, "polarisation_of_plasmon_and_onset": "along a", "lowest_plasmon_eV": 8.4, "interband_onset_eV": null, "reflectance_percent": {"450 nm": 23, "550 nm": 21, "633 nm": 20, "650 nm": 21}, "permittivity_at_633_nm": {"ε1": 1.9, "ε2": 3.2}, "dip_in_reflectance": {"wavelength_nm": 600, "reflectance_percent": 18}, "interband_ε2": {"0.5 eV": 12, "0.75 eV": 5.6, "1 eV": 7.4, "1.25 eV": 6.9, "1.5 eV": 4.2, "2 eV": 3.1, "3 eV": 4.2, "5 eV": 2.5}, "colour_CIELAB": {"L*": 52, "a*": -2, "b*": -5, "C*": 5}, "sunlight_absorbed_by_an_opaque_piece_percent": 67, "daylight_through_a_10_nm_film_percent": 66, "width_of_hyperbolic_range_eV": 0.0, "absorption_of_a_small_sphere_in_water_um2_per_um3": {"400 to 700 nm": 22, "700 to 1350 nm": 20}, "mean_interband_ε2_from_800_to_2500_nm": 6.7}, "structure": {"cell": {"a": 3.92, "b": 4.967, "c": 13.244}, "sites": [["Sr", "4i", 0, 0, 0.3682], ["Ca", "2a", 0, 0, 0], ["N", "2d", 0.5, 0, 0.5]], "relaxed_in": "r²SCAN+rVV10", "starting_structure": "a calculated one from the Alexandria database"}, "ground_state": {"method": "r²SCAN+rVV10", "program": "dft", "energy_above_hull_meV_per_atom": 91, "magnetic_order": "ferromagnetic", "kind_of_order_is_decided_in_this_method": false}, "notes_on_the_results": {"notes": ["The free electrons' plasma energy is 2.63 eV (2.8 along a, 2.5 along b and 2.6 along c). The plasmon is given for light polarised along a, where the crystal conducts best. That polarisation's ε₁ first rises through zero at 1.98 eV, but with an ε₂ of 2.6 that is too damped to count as a plasmon. With such a loss a zero counts only if its width is under a fifth of its energy, and this one's width is 0.82 eV. The lowest zero that is sharp, or has little loss, is the plasmon at 8.40 eV.", "Up to 8 eV, the mean ε₂ of the transitions between bands has local peaks of 8.2 at 1.1 eV, 4.7 at 2.5 eV and 3.1 at 7.5 eV. For light polarised along a, the ε₂ of the transitions between bands is already over 1 at 0.3 eV, the lowest energy that is looked at, so no onset is given. A clear window, in which it stays under 1 just above the plasmon, is looked for only where the plasmon lies under 5 eV.", "At 633 nm, by axis, ε is −0.12 + 2.7i along a, 3.1 + 4.4i along b and 2.6 + 2.6i along c. Depending on the polarisation, it reflects 24% along a, 22% along b and 14% along c, a contrast of 10 points.", "Between 0.5 and 5 eV, a small sphere of it in water absorbs with its most prominent peak at 4.04 eV, where its cross-section for each volume is 55 μm² per μm³ and ε is −0.76 + 3.4i for the polarisation that absorbs most. The sphere's plasmon needs ε₁ near −3.5 and a small ε₂.", "From 7.44 eV to 8 eV, the highest that is looked at, ε₁ is negative for one polarisation and positive for another, and that is the widest of several such stretches. But to count as hyperbolic it has to be larger in size than ε₂ in both, and no such range is 0.05 eV wide. Within that stretch it comes nearest at 7.63 eV, where ε is −0.16 + 2.3i along a, −0.88 + 3.5i along b and 0.64 + 2.7i along c.", "The remaining notes are on the crystal's structure and ground state.", "The magnetic order is undecided, since no order with opposed spins was tried. DFT often gives a metal weak moments that the real one lacks, so this one's may not be real."]}, "run_times": {"this_property": ["r²SCAN+rVV10 single point with independent-particle optics (4 atoms, 1,875 k-points, 70 bands, k·p interpolation between the k-points, spin-polarised): 48 s on 16 vCPUs (AMD EPYC)."]}}